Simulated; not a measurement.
{"formula": "BaTi2O5", "space_group": "C2/m", "property": "barrier to an ion's migration", "of": {"ion": "Ba", "charge": 2, "mechanism": "vacancy", "path": "the easiest"}, "method": {"name": "HSE06 in a supercell, on paths from nudged elastic bands in the learned potential PET-MAD", "program": "The DFT code, with UPET 0.3.1 and ASE 3.30 for the paths", "known_error": "In our tests on 21 barriers of charged defects in insulators, nearly all of them vacancies, HSE06 missed the measured one by 0.16 eV on average and was too low in 17, where r²SCAN missed by 0.13 eV."}, "notes": ["The barrier is the least energy, above the lowest form of one isolated vacancy, at which the hops that were found join into an endless path. The energy to make the vacancy, its binding to other defects, and zero-point motion are left out.", "The supercell has 72 atoms and repeats every 9.5 Å, with the crystal's lattice held. The vacancy is made by removing Ba²⁺, against a uniform background charge, so no polaron goes with it. The lattice is r²SCAN's, and HSE06's own could give another barrier. The potential has no notion of charge, so its own energies may be those of another charge.", "The potential's own figures and the size corrections come from structures that the learned potential PET-MAD relaxed and DFT didn't. The potential was trained on r²SCAN, and has no notion of charge.", "Each energy has its own size correction, for the strain between the defect and its periodic copies, which the potential finds in a cell of 288 atoms. By a sum over point charges, the charge's interaction with its copies makes the barrier too high by about 0.8 eV divided by the static permittivity, which wasn't calculated.", "HSE06 samples the supercell's whole zone with one special k-point.", "An element's sites are numbered in the order in which the structure lists them.", "The search follows a limited number of forms and hops, and can miss a lower path.", "Fixed settings of the search for hops, unless a run says otherwise: BFGS relaxes the defect's forms to 0.015 eV/Å or for 150 steps, whichever comes first. Each hop is first relaxed halfway along, in up to 5 of the roomiest ways past the atoms in between. Only hops that may bear on a barrier, and a few more, get a band, by one of those ways. Another way gets one only if its middle lies below that band's top, so a lower way can be missed. A band starts with 5 to 9 images between its ends, and has springs of 1 eV/Å² and the improved tangent. FIRE moves it to 0.3 eV/Å or for 25 steps, and then, with its top image climbing and looser limits for the others, to 0.04 eV/Å or for 80 steps. A band that passes a resting place is split there. A top image that hasn't settled is then moved on its own, by BFGS. A hop is given up if its ends relax to other places, if over 0.12 eV/Å is left on its top image, or if an atom jumps over 2.2 Å between images. In a larger cell BFGS relaxes each form and saddle to 0.01 eV/Å or for 110 steps, with a saddle kept from moving along its band. Any band still running 120 minutes into the search is stopped, and so is any relaxation at 180 minutes.", "Fixed settings of DFT's correction of a hop: it takes up to 10 quasi-Newton steps, which start from the potential's force constants and move no atom over 0.2 Å. They end once the next is predicted to change the energy by under 0.02 eV, or 0.06 after the last that is allowed, and that change is added. A saddle whose first forces reach 0.15 eV/Å (rms) is also tested by a step off it, if any step is left. HSE06 takes its own such steps after the semilocal functional's, from that one's geometry and force constants wherever it has settled the cell.", "The remaining notes are on the crystal's structure and ground state.", "A measured crystal that otherwise matches it is reported with a distortion to a lower symmetry, which the calculated one lacks.", "A real form can lie above another if it is made at high pressure or temperature. DFT can also misrank two forms, as r²SCAN puts rutile above anatase, and hcp Co above bcc.", "The gap in r²SCAN is typically 20 to 30% too narrow, by our tests."], "caution": "Some of these results are doubtful; see the notes after them.", "structure": {"cell": {"a": 16.938, "b": 3.885, "c": 9.525, "beta": 103.04}, "sites": [["Ba", "2a", 0, 0, 0], ["Ba", "4i", 0.1311, 0, 0.4843], ["Ti", "4i", 0.2945, 0, 0.1267], ["Ti", "4i", 0.3331, 0, 0.8031], ["Ti", "4i", 0.4617, 0, 0.2907], ["O", "2d", 0, 0.5, 0.5], ["O", "4i", 0.0344, 0, 0.7085], ["O", "4i", 0.1756, 0, 0.1619], ["O", "4i", 0.2353, 0, 0.8996], ["O", "4i", 0.2887, 0, 0.6221], ["O", "4i", 0.3479, 0, 0.3133], ["O", "4i", 0.3923, 0, 0.0747], ["O", "4i", 0.4417, 0, 0.7882]], "relaxed_in": "r²SCAN", "starting_structure": "a calculated one from the Materials Project"}, "values": {"barrier_eV": 2.48, "path_crosses_the_crystal": "along b", "hops_calculated_in_DFT": [{"between": "Ba2 and Ba2", "length_Å": 3.88, "direction": "along b", "saddle_above_the_lowest_form_eV": 2.48}, {"between": "Ba2 and Ba2", "length_Å": 4.42, "saddle_above_the_lowest_form_eV": 2.73}], "neighbours_of_the_moving_ion": {"at_the_limiting_saddle": "3 O at 2.29 to 2.66 Å, 3 more O at 2.87 Å and 3 Ti at 3.09 to 3.49 Å", "nearest_other_atom_there": "Ti at 3.69 Å", "nearest_O_there_had_they_not_moved": "1.63 to 2.83 Å", "nearest_O_when_it_is_on_its_lattice_site": "9 at 2.70 to 2.98 Å"}, "size_correction_in_the_barrier_eV": -0.42, "by_the_learned_potential_alone": {"barrier_eV": 2.68, "energies_along_the_limiting_hop_without_size_correction_eV": [0.12, 0.48, 1.45, 2.57, 3.1, 2.6, 1.46, 0.48, 0.12], "limiting_hop_bows_by_Å": 0.3}}, "ground_state": {"method": "r²SCAN", "program": "dft", "energy_above_hull_meV_per_atom": 8, "magnetic_order": "none"}, "notes_on_the_results": {"notes": ["In PET-MAD the perfect supercell is slightly unstable: relaxed from small random shifts, its atoms end up to 0.11 Å from their sites, and its energy falls by 2.0 meV per atom, or 0.14 eV in all. The hops are those of the distorted supercell, with one of each kind standing for the rest.", "As the potential relaxes it, without DFT, the vacancy is lowest at Ba1. It is 0.23 eV higher at Ba2.", "For comparison, r²SCAN by the DFT code puts the limiting saddle 2.71 eV above the same form of the vacancy, with the same correction for the cell's size, where HSE06 has 2.48.", "On the vacancy as r²SCAN had relaxed it, HSE06 found forces of 0.29 eV/Å (rms), and took 1 step, which moved atoms by up to 0.02 Å. On the saddle as r²SCAN had relaxed it, HSE06 found forces of 0.29 eV/Å (rms), and took 1 step, which moved atoms by up to 0.05 Å.", "Of 8 candidate hops, the potential has a finished band for 3. With no correction for the cell's size, it has the limiting hop's top at 3.10 eV. The lowest hop that this calculation left to the potential is one from Ba1 to Ba1, of 3.88 Å along b, with its top at 3.90 eV.", "In the supercell the potential has 3.10 eV for the saddle that limits its own easiest path, and on the same structures, with no atom moved, a second potential, PET-OMat, has 3.26 eV.", "The remaining notes are on the crystal's structure and ground state.", "Another structure of this formula, one from the Materials Project in space group Pnma, lies 6 meV per atom below the crystal."]}, "run_times": {"this_property": ["HSE06 single point, 9 runs: from 22 s (24 atoms, 25 k-points) to 70 s (71 atoms, 1 k-point, charged cell) on 16 vCPUs (AMD EPYC), summing to 7.4 min.", "r²SCAN single point, 7 runs: from 18 s to 25 s (both of those: 71 atoms, 1 k-point, charged cell) on 4 vCPUs (AMD EPYC), summing to 2.5 min.", "The learned potential PET-MAD, relaxations and nudged elastic bands for a vacancy's hops, then single points of the smaller cell in PET-OMat (71 atoms, at least 3 paths, minima and saddles relaxed again with 287 atoms): 5.2 min on 16 vCPUs (AMD EPYC).", "The learned potential PET-MAD, finite-difference Hessian to precondition DFT's steps, 3 runs (71 atoms): 49 to 62 s each on 4 vCPUs, summing to 2.7 min.", "Together these used 3.7 vCPU-hours."]}}